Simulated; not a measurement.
{"material": "amorphous SiO₂/largely crystalline HfO₂ with an oxide layer of 75% W and 25% Nb", "family": "dipole layers between amorphous silica and largely crystalline hafnia", "design": {"dopant": "W", "codopant": "Nb", "share": 25}, "added_cations_1e14_per_cm2": {"Nb": 1.81, "W": 5.44}, "method": "Learned potentials made this structure. NEP89 quenched the two films, and PET-MAD relaxed them, and then, with every mass set to 25 u, melted the middle of the stack at 5000 K, held it at 3200 K for 4.5 ps, cooled it to 1400 K in 9 ps and then to 100 K, and relaxed it. r²SCAN at 500 eV (PAW, Γ point, dipole correction) then relaxed it for up to 12 steps, towards 0.12 eV/Å. Atoms tagged 0 stayed where the potentials put them, and those tagged 2 moved as one body. The undoped stacks' and crystalline oxides' values were calculated beforehand in the DFT code, with the same PAW files. A threshold shift is the vacuum step of a blank, which is the same stack with a layer of HfO₂, less this stack's.", "check_against_measurements": "This method missed its check: for six elements, differences between mean shifts were 0.32 V off, where 0.25 was allowed and predicting no change gives 0.44. That supports a large change's direction, and not its size. The other quantities are unchecked. No measured shift was compared for Nb. No measured shift was compared for W.", "limits": "There is no silicon channel, gate metal or fixed charge, and the layer was put at the interface by hand. The potentials have no explicit long-range electrostatics. PET-MAD's energies favour large dipoles more than r²SCAN's do, so it probably exaggerates differences between layers. The slab's free faces can set its gap. The melt's height is fixed by an assumed volume for each oxide, which the added thickness mostly repeats.", "note": "This is one small glass. Its step scatters from glass to glass by 0.6 to 1.2 V, depending on the layer, so only the mean of many is a prediction. A state's shares are as the DFT code divides it among the atoms, and another division would give other shares.", "zero_of_the_shifts": "The blank only adds HfO₂ to HfO₂, which should shift nothing, yet its vacuum step lies 0.26 ± 0.05 V from that of the stack with no layer, for an unknown cause. So the zero of these shifts is unsure by about that much, and those from the blank were mostly more negative than the measured ones. This layer's mean shift is negative from the blank and positive from the stack with no layer, so the calculation doesn't show which way it moves a threshold.", "threshold_shift_of_all_cells_V": {"mean": -0.154, "standard_error": 0.077, "cells": 127, "mean_from_the_stack_with_no_layer": 0.11}, "r2SCAN": {"vacuum_step_hafnia_less_silica_eV": -1.269, "slab_gap_eV": 2.891, "highest_filled_state_shares": {"O": 0.96, "Si": 0.0, "Hf": 0.04, "W": 0.0, "Nb": 0.0}, "lowest_empty_state_shares": {"O": 0.41, "Si": 0.01, "Hf": 0.02, "W": 0.56, "Nb": 0.0}, "threshold_shift_V": -0.192, "largest_force_left_eV_per_angstrom": 0.098, "dopants": {"Nb": {"effective_coordination_number": 3.98, "oxygen_bond_angstrom": 1.882, "share_of_its_oxygens_on_Si": 0.12, "share_of_its_oxygens_on_Hf": 0.5}, "W": {"effective_coordination_number": 4.49, "oxygen_bond_angstrom": 1.834, "share_of_its_oxygens_on_Si": 0.12, "share_of_its_oxygens_on_Hf": 0.44}}, "Si_O_Si_bridges": 46, "oxygens_on_one_Si": 4, "O_O_bonds": 0}, "structure_from_the_learned_potentials": {"cell_angstrom": [10.5, 10.5, 31.0], "elements": "O Si O O O O O O O O O O O Si Si Si O O Si Si O O O O Si Si O Si Si O Si O Si O O O O Si O Si Si O O O Si O O O O O Si O O O O O O O Si O Si O Si O O Si Si Si Si O O O Hf O O Hf Hf O O O O O O O O O O O O Hf O O O Hf O Hf O O O O O O Hf O Hf O O Hf Hf Hf O O Hf O O O Hf Hf O O O O Hf O Hf Hf O Hf O Hf O Hf O O Hf Hf O O O Hf O O O Hf O O O O O W W O O Nb O W W O O W O O O O O W O O O O O O O O Nb", "tags": "0110011100010000110011011111000110010011100000101001011000011110001100111112112222211121222111121121222111221121222211221121212211222112221112121111111111111111111111111111111", "positions_angstrom": [[9.02, 7.674, 6.323], [7.957, 7.853, 12.285], [3.426, 7.534, 10.813], [6.569, 7.898, 8.932], [5.704, 0.952, 7.974], [2.163, 9.755, 10.373], [7.295, 6.421, 12.632], [2.517, 1.751, 10.006], [7.184, 9.766, 6.385], [5.627, 4.313, 5.757], [6.888, 3.154, 7.641], [1.24, 3.238, 11.808], [9.786, 10.264, 6.282], [10.114, 6.482, 6.661], [3.222, 9.884, 6.603], [6.782, 3.162, 6.013], [7.6, 8.944, 15.321], [2.897, 9.117, 12.874], [4.653, 4.762, 7.022], [9.652, 3.538, 6.297], [5.669, 5.998, 10.631], [0.933, 7.536, 11.312], [3.261, 10.345, 8.155], [5.78, 2.65, 10.021], [6.001, 5.552, 12.15], [2.055, 6.878, 10.235], [9.411, 7.993, 13.092], [0.343, 7.062, 12.792], [9.175, 4.836, 8.919], [6.327, 1.685, 5.522], [5.993, 0.391, 6.45], [7.137, 10.193, 10.256], [2.229, 10.372, 13.637], [0.166, 2.249, 6.156], [3.303, 5.57, 6.598], [10.499, 5.493, 12.51], [5.41, 5.811, 7.988], [2.508, 6.942, 7.015], [4.732, 9.812, 11.171], [5.538, 2.645, 11.619], [7.719, 8.848, 9.576], [2.224, 7.022, 8.607], [3.272, 8.268, 6.522], [9.987, 6.098, 8.253], [8.67, 9.215, 6.813], [1.891, 0.118, 5.981], [8.407, 7.936, 10.732], [4.352, 3.371, 7.859], [6.141, 1.241, 12.194], [10.084, 5.055, 5.85], [0.534, 0.724, 6.685], [9.836, 4.343, 10.296], [1.067, 7.062, 6.303], [2.133, 1.055, 12.583], [6.286, 3.947, 12.239], [8.748, 9.251, 8.435], [8.274, 3.358, 5.441], [9.363, 3.619, 7.88], [5.638, 2.512, 8.447], [3.952, 2.809, 11.913], [6.234, 10.231, 11.605], [4.739, 5.854, 13.138], [0.584, 4.596, 11.286], [4.597, 10.316, 5.882], [0.81, 0.624, 8.314], [6.348, 6.304, 9.188], [2.476, 2.241, 11.563], [3.315, 9.064, 11.31], [2.168, 0.381, 9.204], [7.698, 5.417, 9.183], [6.898, 9.071, 12.566], [1.821, 5.302, 10.486], [0.256, 7.528, 20.069], [9.156, 9.044, 19.787], [7.397, 8.857, 21.843], [2.004, 0.79, 25.126], [2.007, 10.162, 21.361], [0.303, 6.172, 21.63], [3.753, 7.188, 25.558], [3.753, 9.995, 25.498], [7.252, 9.997, 25.506], [7.255, 1.939, 25.557], [3.754, 4.746, 25.504], [7.32, 1.148, 18.088], [7.005, 3.597, 21.675], [1.18, 5.454, 16.663], [8.994, 4.793, 23.55], [1.783, 0.971, 19.73], [9.002, 7.514, 23.742], [9.003, 0.792, 25.128], [5.502, 10.041, 23.545], [2.101, 8.592, 19.939], [3.751, 3.72, 21.991], [5.47, 10.433, 21.388], [0.248, 8.836, 21.806], [2.004, 6.04, 25.131], [6.573, 6.587, 17.661], [9.5, 10.469, 16.56], [8.993, 10.041, 23.544], [5.529, 8.942, 19.986], [7.252, 4.748, 25.512], [5.503, 4.792, 23.549], [5.505, 0.791, 25.13], [3.859, 6.35, 18.388], [5.427, 4.909, 21.461], [3.781, 8.945, 21.877], [3.753, 1.936, 25.556], [0.254, 3.377, 24.03], [0.281, 2.328, 20.303], [2.031, 4.929, 21.486], [2.001, 4.788, 23.548], [8.749, 0.434, 13.712], [3.756, 8.626, 24.027], [2.004, 2.262, 23.739], [5.504, 7.513, 23.745], [2.001, 10.037, 23.543], [3.916, 7.655, 20.059], [8.997, 5.089, 21.434], [0.251, 9.996, 25.496], [0.254, 7.188, 25.556], [2.019, 3.467, 20.042], [0.253, 0.903, 21.761], [0.254, 8.625, 24.026], [3.649, 0.912, 21.381], [7.254, 3.382, 24.033], [9.08, 10.257, 21.472], [7.255, 7.19, 25.559], [3.754, 3.377, 24.03], [9.061, 3.551, 20.139], [7.39, 2.361, 19.874], [0.255, 1.937, 25.555], [9.002, 6.042, 25.134], [5.506, 2.264, 23.744], [5.728, 6.343, 19.941], [7.33, 7.638, 20.218], [5.505, 6.041, 25.134], [9.004, 2.265, 23.742], [0.252, 4.746, 25.501], [7.291, 6.177, 21.726], [3.608, 2.102, 19.609], [0.316, 3.629, 21.93], [2.004, 7.511, 23.741], [9.228, 1.043, 19.659], [7.253, 8.631, 24.03], [5.865, 6.838, 15.233], [9.994, 7.836, 15.748], [6.762, 4.008, 18.604], [0.596, 7.561, 17.957], [5.504, 1.551, 19.989], [6.425, 8.084, 16.396], [4.191, 5.576, 14.929], [5.02, 4.764, 16.471], [8.981, 6.473, 19.849], [9.416, 9.743, 14.726], [5.016, 9.06, 16.617], [5.412, 5.206, 18.224], [1.585, 4.413, 18.147], [1.2, 7.142, 14.142], [2.996, 3.429, 17.746], [1.1, 7.338, 16.238], [7.373, 0.874, 21.418], [2.159, 8.92, 16.599], [4.601, 4.105, 19.67], [3.186, 4.225, 14.643], [3.119, 6.789, 15.61], [2.812, 0.125, 16.623], [3.607, 6.247, 21.425], [0.265, 3.274, 18.205], [1.44, 1.098, 16.73], [7.474, 8.797, 18.009], [1.448, 5.748, 19.481], [3.84, 0.787, 17.942], [3.284, 0.335, 14.843], [0.805, 9.984, 14.283], [8.555, 10.347, 18.146]]}, "structure_after_r2SCAN": {"cell_angstrom": [10.5, 10.5, 31.0], "elements": "O Si O O O O O O O O O O O Si Si Si O O Si Si O O O O Si Si O Si Si O Si O Si O O O O Si O Si Si O O O Si O O O O O Si O O O O O O O Si O Si O Si O O Si Si Si Si O O O Hf O O Hf Hf O O O O O O O O O O O O Hf O O O Hf O Hf O O O O O O Hf O Hf O O Hf Hf Hf O O Hf O O O Hf Hf O O O O Hf O Hf Hf O Hf O Hf O Hf O O Hf Hf O O O Hf O O O Hf O O O O O W W O O Nb O W W O O W O O O O O W O O O O O O O O Nb", "tags": "0110011100010000110011011111000110010011100000101001011000011110001100111112112222211121222111121121222111221121222211221121212211222112221112121111111111111111111111111111111", "positions_angstrom": [[9.02, 7.674, 6.323], [7.964, 7.851, 12.271], [3.426, 7.519, 10.803], [6.569, 7.898, 8.932], [5.704, 0.952, 7.974], [2.161, 9.75, 10.366], [7.322, 6.41, 12.61], [2.536, 1.749, 9.997], [7.184, 9.766, 6.385], [5.627, 4.313, 5.757], [6.888, 3.154, 7.641], [1.248, 3.222, 11.8], [9.786, 10.264, 6.282], [10.114, 6.482, 6.661], [3.222, 9.884, 6.603], [6.782, 3.162, 6.013], [7.675, 8.853, 15.227], [2.929, 9.1, 12.849], [4.653, 4.762, 7.022], [9.652, 3.538, 6.297], [5.672, 5.994, 10.624], [0.922, 7.533, 11.278], [3.261, 10.345, 8.155], [5.804, 2.645, 10.015], [6.032, 5.535, 12.129], [2.055, 6.868, 10.226], [9.43, 7.972, 13.068], [0.358, 7.047, 12.759], [9.175, 4.836, 8.919], [6.327, 1.685, 5.522], [5.993, 0.391, 6.45], [7.144, 10.202, 10.249], [2.302, 10.37, 13.616], [0.166, 2.249, 6.156], [3.303, 5.57, 6.598], [10.505, 5.482, 12.498], [5.41, 5.811, 7.988], [2.508, 6.942, 7.015], [4.742, 9.804, 11.133], [5.558, 2.65, 11.608], [7.717, 8.852, 9.574], [2.224, 7.022, 8.607], [3.272, 8.268, 6.522], [9.987, 6.098, 8.253], [8.67, 9.215, 6.813], [1.891, 0.118, 5.981], [8.417, 7.943, 10.722], [4.352, 3.371, 7.859], [6.123, 1.234, 12.191], [10.084, 5.055, 5.85], [0.534, 0.724, 6.685], [9.836, 4.338, 10.292], [1.067, 7.062, 6.303], [2.22, 1.062, 12.574], [6.339, 3.935, 12.221], [8.748, 9.251, 8.435], [8.274, 3.358, 5.441], [9.363, 3.619, 7.88], [5.638, 2.512, 8.447], [3.974, 2.859, 11.873], [6.234, 10.229, 11.591], [4.756, 5.812, 13.094], [0.586, 4.579, 11.278], [4.597, 10.316, 5.882], [0.81, 0.624, 8.314], [6.348, 6.304, 9.188], [2.507, 2.255, 11.548], [3.327, 9.056, 11.283], [2.168, 0.381, 9.204], [7.698, 5.417, 9.183], [6.892, 9.057, 12.544], [1.82, 5.295, 10.482], [0.361, 7.412, 19.98], [9.25, 8.928, 19.677], [7.508, 8.743, 21.743], [2.118, 0.666, 25.02], [2.116, 10.041, 21.264], [0.425, 6.057, 21.537], [3.867, 7.064, 25.451], [3.867, 9.872, 25.392], [7.366, 9.873, 25.4], [7.369, 1.815, 25.45], [3.867, 4.622, 25.397], [7.395, 1.05, 18.013], [7.115, 3.482, 21.587], [1.189, 5.348, 16.565], [9.107, 4.669, 23.444], [1.896, 0.848, 19.645], [9.116, 7.39, 23.636], [9.116, 0.668, 25.022], [5.616, 9.917, 23.438], [2.215, 8.468, 19.854], [3.859, 3.581, 21.872], [5.585, 10.32, 21.296], [0.351, 8.718, 21.7], [2.118, 5.916, 25.024], [6.671, 6.505, 17.561], [9.556, 10.441, 16.466], [9.106, 9.917, 23.438], [5.64, 8.833, 19.891], [7.365, 4.624, 25.405], [5.616, 4.668, 23.443], [5.618, 0.667, 25.023], [3.981, 6.257, 18.29], [5.529, 4.777, 21.358], [3.9, 8.823, 21.775], [3.867, 1.812, 25.45], [0.368, 3.253, 23.924], [0.388, 2.203, 20.209], [2.141, 4.806, 21.376], [2.115, 4.664, 23.441], [8.801, 0.345, 13.623], [3.869, 8.502, 23.921], [2.118, 2.138, 23.632], [5.617, 7.389, 23.638], [2.115, 9.913, 23.437], [4.031, 7.542, 19.981], [9.114, 4.977, 21.338], [0.365, 9.872, 25.389], [0.368, 7.064, 25.45], [2.116, 3.346, 19.922], [0.361, 0.783, 21.668], [0.368, 8.501, 23.92], [3.757, 0.784, 21.29], [7.367, 3.258, 23.927], [9.191, 10.137, 21.372], [7.369, 7.066, 25.452], [3.868, 3.253, 23.924], [9.167, 3.426, 20.066], [7.502, 2.247, 19.787], [0.369, 1.813, 25.449], [9.116, 5.919, 25.027], [5.62, 2.14, 23.638], [5.834, 6.232, 19.859], [7.441, 7.514, 20.129], [5.618, 5.918, 25.028], [9.117, 2.141, 23.636], [0.366, 4.623, 25.395], [7.408, 6.067, 21.63], [3.718, 1.994, 19.543], [0.438, 3.511, 21.825], [2.117, 7.387, 23.634], [9.34, 0.923, 19.558], [7.367, 8.507, 23.924], [5.912, 6.765, 15.155], [10.053, 7.77, 15.711], [6.874, 3.934, 18.536], [0.694, 7.469, 17.892], [5.61, 1.474, 19.938], [6.491, 8.011, 16.306], [4.255, 5.468, 14.886], [5.123, 4.647, 16.389], [9.095, 6.357, 19.761], [9.492, 9.69, 14.662], [5.087, 9.004, 16.515], [5.524, 5.118, 18.138], [1.649, 4.284, 18.026], [1.256, 7.13, 14.081], [3.06, 3.312, 17.614], [1.158, 7.245, 16.17], [7.491, 0.759, 21.318], [2.254, 8.808, 16.5], [4.681, 4.014, 19.555], [3.273, 4.107, 14.573], [3.162, 6.652, 15.579], [2.95, 0.002, 16.586], [3.718, 6.12, 21.327], [0.333, 3.143, 18.11], [1.562, 0.948, 16.735], [7.546, 8.718, 17.902], [1.542, 5.613, 19.369], [3.98, 0.654, 17.909], [3.376, 0.306, 14.806], [0.873, 9.982, 14.246], [8.637, 10.253, 18.056]]}, "run_times": ["melt and quench of 2 cells with the learned potential PET-MAD, 64 runs (175 atoms): 2,221 to 6,387 s each on 4 vCPUs (AMD EPYC, Intel Xeon).", "r²SCAN relaxation, 128 runs (175 atoms): 112 to 1,471 s each on 16 vCPUs (AMD EPYC, Intel Xeon).", "HSE06 single point, 4 runs (175 atoms): 628 to 1,194 s each on 16 vCPUs (AMD EPYC, Intel Xeon)."]}